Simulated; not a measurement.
{"material": "amorphous InGaZnO₄", "defect": "interstitial Ag", "method": "These results are calculated by density functional theory, in the hybrid HSE06 unless a key names another functional. The film is modelled by 6 periodic cells, with no surface, which were chosen from 8 for a low energy and a wide gap. First the learned potential PET-MAD-S 1.6 quenched them from the melt at about 60 K/ps, with springs to keep hot anions from pairing. r²SCAN then aged each by keeping whichever of over 100 local disturbances lowered it, and r²SCAN+rVV10 relaxed it to zero stress. Plain r²SCAN then relaxed its atoms once more. Each site is a random hollow of a cell. The film only relaxes about the defect, and isn't melted or annealed with it, so an impurity that was there during growth may be bonded otherwise. The search can move the defect by a bond or more, and to another place at each charge. Our plane-wave PAW DFT code relaxed each charge at fixed volume and spin, first in r²SCAN (500 eV) from distorted starts and from the neighbouring charges' structures, and then in HSE06 (450 eV) from the best of those, and at some sites also from the bond that two holes make in the cell with nothing added, at the k-point (¼, ¼, ¼), with Γ too for the band edges. Spin–orbit coupling and zero-point motion are left out. Charged cells have Kumagai and Oba's correction, and vertical levels that of Gake et al., both in our own code, with the film's dielectric constants from perturbation theory in r²SCAN, at Γ in one to three of its cells. A carrier that is trapped away from the defect gets a point charge of its own, even in a neutral cell. Where such a neutral has one pair and no spin, the defect's point charge is shifted by the dipole of the ions' moves. With a distant carrier the correction is rough, and can be off by more than the error stated below.", "known_error": "In our tests, mostly on vacancies, H and main-group guests in oxides and nitrides, a site's thermodynamic level in HSE06 moved by 0.05 eV in VASP at the same structures (root mean square), by 0.2 in a cell four times as large, and by 0.2 with 60% more starts, which moved a mean of six sites by 0.1. Most hardly moved, and a few by 1 eV or more. Those starts moved HSE06's vertical levels by 0.4 eV, and formation energies in both HSE06 and r²SCAN by 0.2, apart from two sites in Si₃N₄. Where we compared them, HSE06's gaps of such cells lay from about 1.5 eV under measured ones (SiO₂ and AlN) to about 1 over (Nb₂O₅), so whether a level near an edge is in a real film's gap isn't settled.", "check_against_measurements": "In HSE06, eleven vertical levels in amorphous oxides were 0.9 eV from measured absorption, photoemission and detrapping energies (root mean square), which misses our bar of 0.6, though an absorption also has the attraction that these leave out. The error in a change was 1.2 eV, against 2.1 for predicting none. HSE06's thermodynamic levels in two silicate glasses failed against redox potentials in melts: under 80% of pairs were in order, and changes were worse than predicting none. A melt compensates each charge and these cells don't, and the errors follow the defect's charge, by about 1 eV for each unit.", "definitions": "A level is the Fermi level at which two relaxed charges are equal in energy, whatever barrier lies between them. A vertical level keeps the atoms of its first charge, and has no attraction between electron and hole. Each method's edges are its own highest filled and lowest empty levels of the same cell with nothing added. They can be tail states, and they and the film's own traps can lie on the miscoordinated atoms that a fast quench leaves. U is the level at which a charge gains an electron less that at which it loses one. It is given only at sites where every carrier is on or beside the defect, and the spin on the Ag changes in both steps with no bond between anions made or broken, so its mean needn't be the difference of the mean levels. A carrier counts as spread if under about half of it lies in a sphere of 15 atoms' volume. So small a cell can't hold a shallow, hydrogen-like state. A state with no unpaired electron is spin-restricted. Each method has its own state of each charge, which is the lowest that it found before any correction, except that one with a spread carrier has to be 0.7 eV lower to count, and one with a carrier trapped elsewhere 0.5 eV. Charges that weren't tried can be lower, as the film itself can trap further carriers. A bond is any contact within 0.45 Å of the covalent radii's sum that no third atom bridges at over 80°. But two cations, or two anions, that have two N or O neighbours in common count as bonded only if they share a filled orbital near the gap. Formation energies have the Fermi level at the method's own valence edge, and exchange atoms with fcc Ag. They leave out what the glass itself gained, where undoing the defect shows a gain. If the Ag held all the change, its formal valence would be the charge. An atom's spin or share is that in its Voronoi cell. Where a state lists contacts between the film's cations, two that have an N or O neighbour in common appear only if they share a filled orbital near the gap. A real bond can be missing from that list.", "charges_tried": ["+3", "+2", "+1", "0", "−1"], "site": "3 of 6", "place_angstrom": [8.11, 9.84, 3.71], "the_host_cells_atoms_by_number_of_bonds_in_r2scan": {"Ga": {"4": 9, "5": 6}, "In": {"5": 5, "6": 10}, "O": {"3": 24, "4": 36}, "Zn": {"4": 10, "5": 5}}, "structure_before_relaxing_made_from_the_r2scan_host": {"lattice_angstrom": [[11.193, -0.262, -0.136], [-0.263, 10.803, -0.078], [-0.131, -0.079, 10.673]], "positions_angstrom": {"Ga1": [0.13, 7.38, 0.63], "Ga2": [2.57, 9.74, 6.59], "Ga3": [3.86, 1.04, 4.49], "Ga4": [5.54, 6.13, 0.78], "Ga5": [6.96, 1.76, 7.5], "Ga6": [9.32, 9.32, 11.38], "Ga7": [7.17, 3.53, 2.09], "Ga8": [4.3, 9.15, 3.38], "Ga9": [9.48, 0.46, 6.67], "Ga10": [1.56, 3.1, 3.45], "Ga11": [9.74, 8.74, 3.86], "Ga12": [3.21, 8.13, 0.65], "Ga13": [6.94, 7.1, 3.56], "Ga14": [5.36, 2.3, 10.32], "Ga15": [8.97, 8.47, 6.85], "In16": [2.09, 1.77, 6.79], "In17": [7.76, 2.2, 4.61], "In18": [4.68, 3.79, 7.03], "In19": [1.55, 6.71, 3.29], "In20": [4.29, 6.9, 5.77], "In21": [10.52, 3.91, 1.05], "In22": [4.56, 4.21, 3.6], "In23": [0.8, 10.43, 9.0], "In24": [10.08, 5.67, 8.34], "In25": [3.47, 1.12, 1.37], "In26": [7.38, 5.16, 6.05], "In27": [1.71, 4.87, 6.41], "In28": [4.36, 10.01, 8.98], "In29": [6.05, 9.75, 5.97], "In30": [10.47, 2.58, 8.89], "O31": [6.67, 5.79, 10.16], "O32": [5.87, 8.57, 9.52], "O33": [6.16, 5.68, 4.44], "O34": [0.9, 1.2, 2.87], "O35": [2.98, 0.22, 8.07], "O36": [9.38, 7.53, 10.98], "O37": [10.04, 7.03, 6.79], "O38": [8.85, 4.21, 4.88], "O39": [2.71, 8.86, 9.72], "O40": [5.22, -0.16, 4.45], "O41": [5.42, 5.82, 7.2], "O42": [2.51, 4.77, 2.8], "O43": [8.6, 4.72, 1.95], "O44": [3.66, 4.84, 5.39], "O45": [9.15, 9.92, 8.02], "O46": [8.77, 7.16, 3.83], "O47": [5.62, 4.69, 1.85], "O48": [3.22, 7.77, 4.12], "O49": [0.42, 6.83, 9.6], "O50": [-0.2, 3.56, 3.12], "O51": [3.35, 2.34, 3.22], "O52": [8.77, 1.85, 7.92], "O53": [-0.13, 6.12, 1.99], "O54": [9.45, 4.27, 9.84], "O55": [0.45, 5.91, 4.91], "O56": [8.03, 5.49, 7.95], "O57": [7.86, 10.2, 0.2], "O58": [9.86, 1.55, 5.19], "O59": [4.2, 8.91, 6.79], "O60": [9.37, 9.59, 5.44], "O61": [5.9, 2.95, 8.68], "O62": [3.92, 3.08, 0.32], "O63": [7.15, 2.77, 0.35], "O64": [11.04, 4.04, 7.35], "O65": [5.83, 8.32, 4.36], "O66": [7.58, 0.6, 5.98], "O67": [0.3, 1.29, 7.91], "O68": [6.65, 3.17, 6.26], "O69": [9.58, 9.92, 2.47], "O70": [3.78, 6.37, 0.36], "O71": [10.19, 1.86, 0.18], "O72": [6.25, 0.13, 8.1], "O73": [2.97, 10.47, 2.74], "O74": [1.63, 8.0, 1.54], "O75": [8.46, 1.89, 2.61], "O76": [1.28, 3.08, 5.32], "O77": [-0.26, 9.97, 10.75], "O78": [1.03, 9.05, 7.35], "O79": [1.89, 1.07, 10.51], "O80": [2.33, 6.77, 6.89], "O81": [4.07, 2.02, 6.03], "O82": [2.71, 3.54, 7.93], "O83": [0.37, 8.59, 4.12], "O84": [4.63, 8.82, 1.57], "O85": [7.16, 8.22, 7.02], "O86": [6.14, 2.79, 3.45], "O87": [6.78, 7.31, 1.72], "O88": [5.08, 0.62, 0.07], "O89": [1.14, 3.99, 0.0], "O90": [2.34, 0.1, 5.33], "Zn91": [9.83, 5.36, 3.58], "Zn92": [2.28, 2.82, 9.67], "Zn93": [7.39, 9.79, 8.87], "Zn94": [10.49, 3.36, 5.53], "Zn95": [0.44, 1.03, 1.0], "Zn96": [2.74, 4.76, 0.84], "Zn97": [8.29, 6.26, 0.84], "Zn98": [6.44, 6.92, 8.48], "Zn99": [6.34, 9.05, 0.74], "Zn100": [7.48, 4.16, 9.4], "Zn101": [1.2, 10.24, 3.52], "Zn102": [8.39, 1.27, 0.77], "Zn103": [10.22, 1.29, 3.25], "Zn104": [0.48, 7.66, 5.94], "Zn105": [1.86, 7.53, 8.55], "Ag106": [8.11, 9.84, 3.71]}}, "gap_in_hse06_ev": 2.7, "gap_in_r2scan_ev": 1.5, "levels": [{"charges": "+3/+2", "above_valence_edge_in_hse06_ev": 0.53, "below_conduction_edge_in_hse06_ev": 2.17, "above_valence_edge_in_r2scan_ev": -0.63, "notes_on_hse06": ["Here a carrier lies mainly on the film's atoms beyond the defect's first neighbours at charge +3, in a trap that the film has anyway or that the defect made."]}, {"charges": "+2/+1", "above_valence_edge_in_hse06_ev": 0.45, "below_conduction_edge_in_hse06_ev": 2.25, "above_valence_edge_in_r2scan_ev": 0.01}, {"charges": "+1/0", "above_valence_edge_in_hse06_ev": null, "below_conduction_edge_in_hse06_ev": null, "notes_on_hse06": ["Here there is no value, as a carrier is spread over the cell at charge 0."]}, {"charges": "0/−1", "above_valence_edge_in_hse06_ev": null, "below_conduction_edge_in_hse06_ev": null, "notes_on_hse06": ["Here there is no value, as a carrier is spread over the cell at charge 0 and −1."]}, {"charges": "+3/+1", "above_valence_edge_in_hse06_ev": 0.49, "below_conduction_edge_in_hse06_ev": 2.21, "above_valence_edge_in_r2scan_ev": -0.31, "notes_on_hse06": ["Here a carrier lies mainly on the film's atoms beyond the defect's first neighbours at charge +3, in a trap that the film has anyway or that the defect made."]}], "vertical_levels": [{"from_charge": "+2", "to_charge": "+1", "above_valence_edge_in_hse06_ev": 1.92, "below_conduction_edge_in_hse06_ev": 0.78}, {"from_charge": "+1", "to_charge": "+2", "above_valence_edge_in_hse06_ev": -0.37, "below_conduction_edge_in_hse06_ev": 3.07, "notes_on_hse06": ["Here it lies within the valence band."]}], "states_in_hse06": [{"charge": "+3", "unpaired_electrons": 0, "carriers": "some trapped elsewhere in the film", "lowest_of_the_charges_tried_at_fermi_levels": "below 0.49 eV", "formation_energy_in_r2scan_ev": -0.34, "correction_included_in_hse06_ev": 1.89, "bonds_of_the_added_Ag": "O at 2.16, O at 2.17, Zn at 2.86 Å", "new_bonds_between_anions": ["O34–O50 at 1.45 Å"], "trapped_pairs": [{"what": "two holes, in a new bond", "mainly_on": [{"atom": "O34", "from_the_added_atom_angstrom": 4.8, "bonds": "O at 1.45, Zn at 1.96, Zn at 1.97 Å"}, {"atom": "O50", "from_the_added_atom_angstrom": 5.3, "bonds": "O at 1.45, Ga at 1.87, In at 2.22 Å"}]}], "other_minima": [{"uncorrected_energy_over_this_in_hse06_ev": 0.56, "unpaired_electrons": 0, "carriers": "on or beside the defect"}, {"uncorrected_energy_over_this_in_hse06_ev": 0.68, "unpaired_electrons": 2}], "unpaired_electrons_tried_in_either_method": [0, 2], "starts": {"HSE06": 3, "r²SCAN": 21}, "largest_force_ev_per_angstrom": 0.021, "relaxed_positions_of_atoms_that_moved_over_0.15_angstrom": {"Ga1": [0.18, 7.22, 0.7], "Ga7": [7.1, 3.69, 1.96], "Ga10": [1.9, 3.49, 3.7], "Ga11": [9.81, 8.57, 3.89], "In20": [4.18, 6.84, 5.89], "In22": [4.72, 4.31, 3.66], "In27": [1.69, 4.82, 6.57], "O33": [6.08, 5.91, 4.5], "O34": [0.53, 1.64, 2.72], "O36": [9.48, 7.46, 11.14], "O40": [5.06, -0.17, 4.53], "O42": [2.7, 4.93, 2.82], "O45": [9.03, 9.89, 7.91], "O50": [0.33, 3.07, 2.78], "O53": [-0.03, 5.94, 2.07], "O55": [0.5, 5.7, 4.86], "O65": [6.16, 8.71, 4.0], "O69": [9.98, 9.76, 2.5], "O75": [8.47, 1.44, 2.73], "O83": [0.42, 8.39, 4.24], "O85": [7.09, 8.09, 6.8], "O86": [6.26, 2.91, 3.39], "Zn95": [0.41, 1.09, 0.84], "Zn101": [1.36, 9.88, 3.57], "Zn103": [10.11, 0.72, 3.52], "Zn104": [0.52, 7.55, 6.05], "Ag106": [7.06, 10.47, 3.11]}}, {"charge": "+2", "unpaired_electrons": 1, "carriers": "on or beside the defect", "formation_energy_in_r2scan_ev": -0.96, "correction_included_in_hse06_ev": 1.06, "bonds_of_the_added_Ag": "O at 2.07, O at 2.15, O at 2.30, O at 2.35, Zn at 3.01 Å", "atoms_with_most_spin": [{"atom": "Ag106", "spin": 0.45}, {"atom": "O75", "spin": 0.2, "from_the_added_atom_angstrom": 2.1, "bonds": "Zn at 1.98, Zn at 1.99, Ag at 2.07, In at 2.18 Å"}, {"atom": "O40", "spin": 0.11, "from_the_added_atom_angstrom": 2.3, "bonds": "Ga at 1.82, Ga at 1.91, Ag at 2.30 Å"}, {"atom": "O69", "spin": 0.11, "from_the_added_atom_angstrom": 2.3, "bonds": "Ga at 1.85, Ga at 1.88, Ag at 2.35 Å"}], "other_minima": [{"uncorrected_energy_over_this_in_hse06_ev": 2.23, "unpaired_electrons": 1, "carriers": "some spread over the cell"}], "unpaired_electrons_tried_in_either_method": [1], "starts": {"HSE06": 2, "r²SCAN": 21}, "largest_force_ev_per_angstrom": 0.021, "relaxed_positions_of_atoms_that_moved_over_0.15_angstrom": {"Ga1": [0.03, 7.22, 0.64], "Ga3": [4.17, 1.2, 4.47], "Ga4": [5.24, 6.5, 0.71], "Ga7": [6.81, 3.95, 1.94], "Ga8": [4.31, 9.12, 3.19], "Ga9": [9.8, 0.46, 6.77], "Ga12": [2.87, 8.68, 0.8], "Ga13": [6.96, 7.28, 3.54], "In17": [7.76, 2.52, 4.61], "In20": [4.22, 6.87, 5.89], "In22": [4.39, 4.34, 3.6], "In23": [0.9, 10.3, 8.99], "In26": [7.38, 5.42, 6.09], "In29": [6.2, 9.7, 6.1], "O31": [6.49, 5.85, 10.25], "O33": [6.06, 6.09, 4.59], "O38": [8.86, 4.38, 4.91], "O40": [5.17, 0.13, 3.38], "O43": [8.45, 4.75, 1.92], "O47": [5.33, 5.11, 1.91], "O52": [8.76, 1.7, 7.87], "O53": [-0.26, 6.04, 2.08], "O55": [0.62, 5.94, 5.05], "O58": [9.75, 1.62, 5.27], "O59": [4.29, 8.93, 6.66], "O63": [7.03, 2.85, 0.45], "O65": [6.11, 8.87, 4.06], "O66": [7.06, 0.78, 5.66], "O68": [6.74, 3.37, 6.3], "O69": [9.3, 9.81, 2.55], "O70": [3.55, 6.32, -0.07], "O73": [2.77, 10.06, 2.11], "O74": [1.55, 7.73, 1.53], "O75": [8.37, 1.51, 2.78], "O78": [1.02, 9.23, 7.12], "O80": [2.4, 6.71, 7.17], "O81": [4.23, 2.05, 6.04], "O84": [4.6, 8.36, 1.43], "O85": [7.21, 8.05, 6.84], "O86": [6.12, 3.13, 3.43], "O87": [6.88, 7.47, 1.72], "O90": [2.71, 0.07, 5.1], "Zn91": [9.65, 5.44, 3.48], "Zn93": [7.49, 9.98, 8.96], "Zn102": [8.35, 1.43, 0.8], "Zn104": [0.59, 7.61, 6.15], "Zn105": [2.34, 6.95, 9.08], "Ag106": [7.16, 10.53, 3.19]}}, {"charge": "+1", "unpaired_electrons": 0, "carriers": "on or beside the defect", "lowest_of_the_charges_tried_at_fermi_levels": "above 0.49 eV", "formation_energy_in_r2scan_ev": -0.96, "correction_included_in_hse06_ev": 0.4, "bonds_of_the_added_Ag": "O at 2.18, O at 2.18, Zn at 2.88 Å", "other_minima": [{"uncorrected_energy_over_this_in_hse06_ev": 0.37, "unpaired_electrons": 0}], "unpaired_electrons_tried_in_either_method": [0, 2], "starts": {"HSE06": 2, "r²SCAN": 17}, "largest_force_ev_per_angstrom": 0.033, "relaxed_positions_of_atoms_that_moved_over_0.15_angstrom": {"Ga7": [7.02, 3.72, 2.01], "Ga9": [9.33, 0.41, 6.57], "In17": [7.79, 2.35, 4.62], "O33": [6.08, 5.93, 4.52], "O40": [5.07, -0.2, 4.55], "O45": [9.04, 9.9, 7.88], "O47": [5.52, 4.84, 1.9], "O48": [3.38, 7.7, 4.08], "O65": [6.18, 8.71, 3.99], "O67": [0.42, 1.35, 8.05], "O69": [9.69, 9.78, 2.41], "O75": [8.44, 1.52, 2.73], "O85": [7.1, 8.1, 6.82], "O86": [6.19, 2.93, 3.44], "Ag106": [7.24, 10.4, 3.12]}}, {"charge": "0", "unpaired_electrons": 1, "carriers": "some spread over the cell", "bonds_of_the_added_Ag": "O at 2.20, O at 2.20, Zn at 2.86 Å", "atoms_with_most_spin": [{"atom": "In25", "spin": 0.02, "from_the_added_atom_angstrom": 4.6, "bonds": "O at 2.06, O at 2.08, O at 2.14, O at 2.23, O at 2.26 Å"}], "other_minima": [{"uncorrected_energy_over_this_in_hse06_ev": 0.26, "unpaired_electrons": 1}], "unpaired_electrons_tried_in_either_method": [1], "starts": {"HSE06": 3, "r²SCAN": 15}, "largest_force_ev_per_angstrom": 0.02, "relaxed_positions_of_atoms_that_moved_over_0.15_angstrom": {"Ga7": [7.03, 3.72, 2.02], "In17": [7.79, 2.35, 4.62], "O33": [6.07, 5.92, 4.52], "O40": [5.08, -0.18, 4.54], "O45": [9.05, 9.89, 7.9], "O47": [5.52, 4.83, 1.9], "O48": [3.38, 7.7, 4.09], "O65": [6.17, 8.7, 4.0], "O69": [9.68, 9.79, 2.42], "O75": [8.44, 1.54, 2.73], "O85": [7.11, 8.1, 6.82], "Ag106": [7.23, 10.41, 3.1]}}, {"charge": "−1", "unpaired_electrons": 0, "carriers": "some spread over the cell", "bonds_of_the_added_Ag": "O at 2.22, O at 2.23, Zn at 2.85 Å", "unpaired_electrons_tried_in_either_method": [0], "starts": {"HSE06": 2, "r²SCAN": 13}, "largest_force_ev_per_angstrom": 0.007, "relaxed_positions_of_atoms_that_moved_over_0.15_angstrom": {"Ga7": [7.04, 3.7, 2.03], "O33": [6.07, 5.92, 4.52], "O47": [5.53, 4.82, 1.9], "O48": [3.38, 7.71, 4.09], "O65": [6.17, 8.7, 4.01], "O75": [8.45, 1.58, 2.72], "O85": [7.11, 8.1, 6.82], "Ag106": [7.21, 10.44, 3.07]}}]}